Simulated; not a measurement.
{"formula": "CaFe3O5", "space_group": "Cmcm", "property": "band gap", "method": {"name": "HSE06, without phonons or spin–orbit coupling", "program": "dft", "known_error": "In our tests on 44 magnetic insulators of 3d metals, HSE06 missed the measured gap, mostly an edge of absorption, by 0.7 eV on average, and was usually too wide."}, "notes": ["Whether the gap is direct is judged in the zone of the magnetic cell, which is twice as large as the crystal's primitive cell and folds its bands.", "The remaining notes are on the crystal's structure and ground state.", "r²SCAN+U can choose the wrong magnetic order, or give one to a crystal that really has none."], "caution": "The crystal's structure or ground state is in some doubt; see the notes after the results.", "values": {"band_gap_eV": 1.93, "gap_type": "direct", "least_direct_gap_eV": 1.93, "sizes_of_the_largest_moments_within_atomic_spheres_μB": {"Fe": 3.92}}, "measured": ["Measured: ordered moment 4.124 μB (for Fe, 5 K, neutron powder diffraction).", "Measured: ordered moment 3.792 μB (for Fe, 5 K, neutron powder diffraction)."], "structure": {"cell": {"a": 3.032, "b": 10.109, "c": 12.584}, "sites": [["Ca", "4c", 0, 0.4785, 0.25], ["Fe", "4a", 0, 0, 0], ["Fe", "8f", 0, 0.2669, 0.6101], ["O", "4c", 0, 0.8074, 0.25], ["O", "8f", 0, 0.0969, 0.1357], ["O", "8f", 0, 0.3485, 0.0528]], "relaxed_in": "r²SCAN+U (U = 2.5 eV on Fe)", "starting_structure": "a measured one from the Crystallography Open Database"}, "ground_state": {"method": "r²SCAN+U", "program": "dft", "energy_above_hull_meV_per_atom": 0, "band_gap_eV": 1.51, "magnetic_order": "antiferromagnetic"}, "notes_on_the_results": {"notes": ["The remaining notes are on the crystal's structure and ground state.", "The lowest calculated mixture of competing phases rests on the fitted energy of Fe, with which that metal's compounds are usually off by 0.1 eV for each of its atoms, and seldom by over 0.3. Alloys and other metal-rich compounds of Fe are left out in r²SCAN+U, and one of them might lower the mixture.", "In its magnetic order, a distortion shifts atoms by up to 0.01 Å, which is averaged out in the structure that is given."]}, "run_times": {"this_property": ["HSE06 single point with band energies, 2 runs (36 atoms, 18 k-points, bands at 2 k-points, spin-polarised): 9.4 to 12 min each on 16 vCPUs.", "PBEsol+U single point, 2 runs (36 atoms, 10 k-points, spin-polarised): 36 to 61 s each on 4 vCPUs (AMD EPYC).", "PBEsol+U search for the lowest filling of the orbitals (36 atoms, 10 k-points, spin-polarised, light settings): 1.8 min on 4 vCPUs (AMD EPYC).", "Together these used 5.9 vCPU-hours."]}}